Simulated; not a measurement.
{"material": "amorphous Al₆₁Zr₃₂Nb₇ oxide", "nominal_atomic_percent": {"Al": 22.34, "Nb": 2.56, "O": 63.37, "Zr": 11.72}, "how_its_cells_were_made": "The learned potential PET-MAD-S 1.6 cooled 6 melts of about 100 atoms (starting temperature 3500 to 4000 K) at 76 to 88 K/ps, with its pressure corrected to DFT's, to 45% of their starting temperature, and then to 300 K in a few ps. VASP, in r²SCAN+rVV10 without spin, then relaxed each glass's atoms and volume at 0 K. Springs kept the hot anions from pairing. So fast a quench leaves more disorder than a real glass has, and the composition may really crystallise or unmix.", "cells": 6, "density": {"method": "The volume that VASP's r²SCAN+rVV10 gave after the learned potential's quench.", "known_error": "It was 4% from the measured density (root mean square) in 45 oxide glasses and dense films.", "g_per_cm3": 4.22}, "thermal_conductivity": {"method": "Calculated by the harmonic theory of Allen and Feldman, in r²SCAN+rVV10 without spin, by our plane-wave PAW DFT code. That relaxed each cell's atoms again at its volume, to 0.003 eV/Å, and found its force constants by perturbation theory, at 500 eV and Γ. They were interpolated to 4×4×4 wavevectors, with the long-ranged forces of the Born charges. A mode's diffusivity sums its couplings to the others by the heat flux, and we gave that sum's delta function a Gaussian's standard deviation of 1.3 to 1.4 meV, which is four spacings of the lower half of the modes. The modes have Bose–Einstein statistics, and the structure is frozen at every temperature. Anharmonicity, the long free paths of sound waves, any electrons' heat and a film's interfaces are left out.", "known_error": "It usually reads low, and it failed its check on films. For about 55 bulk oxide glasses at room temperature, it gave a median 0.8 of the measured value, and 0.65 to 1.1 for eight in ten. About a quarter of those were measured as diffusivities, which we multiplied by our own heat capacities. For 19 oxide and nitride films the median was 0.8 too, but that range was 0.5 to 1.6, and it predicted the changes between one laboratory's films no better than assuming none. In–Zn and In–Ga–Zn oxides read 0.45 to 0.75, and no oxide of Hf or Zr could be checked. Other temperatures are nearly unchecked, and the cold values can be much lower still, as Si₃N₄'s was at 100 K.", "numerical_tests": "In tests on three to fourteen oxide cells each, other k-points, a higher cutoff or HSE06 moved the value at 300 K by under 2%. Twice the atoms moved Al₂O₃'s by 2%, and SiO₂'s by −1 ± 8%. VASP's force constants, with our own sum, agreed within 3% in two cells.", "cautions": ["Some of these results are doubtful; see the notes after them."], "at_300_k_w_per_m_k": 1.14, "its_standard_error_over_the_cells": 0.03, "by_cell_at_300_k_w_per_m_k": {"1": 1.16, "2": 1.01, "3": 1.2, "4": 1.19, "5": 1.14, "6": 1.11}, "thermal_diffusivity_at_300_k_mm2_per_s": 0.458, "by_temperature_w_per_m_k": {"100 K": 0.472, "150 K": 0.713, "200 K": 0.898, "250 K": 1.04, "300 K": 1.14, "400 K": 1.27, "500 K": 1.34, "600 K": 1.38}, "notes_on_the_results": {"cautions": ["In cells 1 and 3, some interpolated modes away from Γ are imaginary, and are left out."]}}, "minimum_thermal_conductivity": {"method": "Cahill and Pohl's formula, for comparison, with the speeds of sound from Voigt's averages of VASP's r²SCAN+rVV10 elastic constants. For those a learned potential proposed how the ions follow a strain.", "known_error": "For about 75 oxides and nitrides, the value at 300 K was a median 1.0 times the measured one, and 0.7 to 1.6 for eight in ten. Such cells' Young's moduli average about a fifth under the measured ones, so the speeds are probably a tenth low.", "longitudinal_and_transverse_speeds_km_per_s": [6.71, 3.55], "at_300_k_w_per_m_k": 1.2, "at_high_temperature_w_per_m_k": 1.5}, "thermodynamics": {"method": "Our harmonic sums over the same r²SCAN+rVV10 modes of our DFT code, at constant volume.", "known_error": "They weren't checked against measurements. They leave out anharmonicity, expansion, the glass transition and the configurational entropy.", "heat_capacity_j_per_g_k": {"100 K": 0.191, "150 K": 0.321, "200 K": 0.433, "250 K": 0.521, "300 K": 0.588, "400 K": 0.678, "500 K": 0.732, "600 K": 0.765}, "vibrational_entropy_at_300_k_j_per_k_and_mole_of_atoms": 15.4, "zero_point_energy_mev_per_atom": 81.7}, "vibrations": {"method": "Our sums over the same harmonic r²SCAN+rVV10 modes and Allen–Feldman diffusivities of our DFT code, with the cells pooled. A participation ratio is 1 where all atoms share a mode's energy equally.", "known_error": "They weren't checked against measurements. In four cells of various glasses, VASP's wavenumbers agreed within about 5 cm⁻¹ (root mean square). So small a cell describes the lowest band poorly, and overstates a localised mode's participation ratio.", "columns": ["per cent of the modes", "their mean diffusivity in mm²/s", "per cent of the conductivity at 300 K", "their mean participation ratio at Γ", "per cent of the infrared intensity at Γ, by the Born charges of every cell"], "by_wavenumber_per_cm": {"0 to 100": [4.1, 0.949, 12.0, 0.23, 0.6], "100 to 200": [13.0, 0.571, 22.5, 0.33, 3.5], "200 to 300": [15.7, 0.482, 21.2, 0.46, 8.4], "300 to 400": [15.0, 0.428, 16.3, 0.46, 15.2], "400 to 500": [13.8, 0.38, 11.5, 0.42, 18.5], "500 to 600": [12.4, 0.331, 7.6, 0.39, 20.5], "600 to 700": [9.8, 0.309, 4.5, 0.34, 14.2], "700 to 800": [8.4, 0.282, 2.8, 0.27, 10.9], "800 to 900": [5.8, 0.247, 1.3, 0.17, 6.0], "900 to 1000": [2.0, 0.158, 0.2, 0.06, 2.0], "1000 to 1100": [0.1, 0.045, 0.0, 0.02, 0.2]}}, "dielectric_response": {"method": "Perturbation theory in r²SCAN+rVV10 by our DFT code, on a shifted 2×2×2 mesh, with the ions' part from the harmonic modes at Γ. One soft mode can dominate that part in a cell, so these are medians over every cell.", "known_error": "These weren't themselves checked against measurements. In 356 oxide cells both constants were a median 2% above those of a method in VASP, whose static constant erred by about 25% against measured oxides. That one was 1.6 to 1.8 times too high for five of nine films with much La or Zr, and only 0.4 to 0.6 of the four highest measured constants, those of Nb₂O₅, SrTa₂O₆, LaLuO₃ and a bismuth borate.", "electronic_dielectric_constant": 3.68, "static_dielectric_constant": 14.5, "mean_born_charges_e": {"Al": 2.96, "Nb": 5.28, "O": -2.16, "Zr": 4.82}}, "run_times": ["r²SCAN+rVV10 relaxation, perturbation theory with a field and Allen–Feldman sums in our DFT code, 6 runs (98 to 104 atoms): 243 to 522 s each on 16 vCPUs (AMD EPYC)."]}